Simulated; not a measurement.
{"formula": "Nb3CrGa2C2", "space_group": "P3m1", "property": "optical response and colour of a metal", "method": {"name": "r²SCAN", "program": "dft", "known_error": "In our tests on 21 metals, its reflectance near 633 nm missed the measured one by 4 percentage points in the median, but by 19 to 28 in copper, TiN and AuAl₂, and in an earlier test by 38 in VN."}, "notes": ["The spectrum is that of independent particles, without local fields or spin–orbit coupling. The free electrons' damping isn't calculated, but taken as 0.1 eV. The transitions between bands are smeared by 0.1 eV, and their lifetimes, which would smooth peaks and dips, are left out.", "A reflectance is a flat surface's at normal incidence, and the colour is that of its mirror reflection in daylight. They and ε are means over polarisations. The film is free-standing and has that mean ε, and the sunlight is AM1.5G. The sphere is far smaller than the wavelength, and a value for a range is a mean over photon energy.", "These are the figures of the magnetic order that is given, and can change much with that order. The plasma energy and colour can be far off if the moments are false.", "The lowest plasmon is taken as the first energy at which ε₁ rises through zero with an ε₂ under 2, or under 5 if that zero is sharp. The strongest peak of energy loss can lie far higher. Over 8 eV ε₁ often grazes zero, so the plasmon can be many eV wide, and another zero could have counted. Its energy hasn't been tested against measurement.", "The remaining notes are on the crystal's structure and ground state.", "r²SCAN puts the magnetic metals Cr, Fe and Co too low in energy beside many of their compounds, so one that has been made can seem unstable, most of all where that element is among its competing phases.", "r²SCAN can give a metal moments that are too large, or that the real one lacks, and can choose the wrong order."], "caution": "The crystal's structure or ground state is in some doubt; see the notes after the results.", "structure": {"cell": {"a": 3.097, "c": 13.391}, "sites": [["Nb", "1a", 0, 0, 0], ["Nb", "1a", 0, 0, 0.327], ["Nb", "1b", "1/3", "2/3", 0.5118], ["Cr", "1b", "1/3", "2/3", 0.8324], ["Ga", "1a", 0, 0, 0.6768], ["Ga", "1b", "1/3", "2/3", 0.163], ["C", "1c", "2/3", "1/3", 0.4199], ["C", "1c", "2/3", "1/3", 0.9019]], "relaxed_in": "r²SCAN", "starting_structure": "a calculated one from the Open Quantum Materials Database"}, "values": {"unscreened_plasma_energy_of_free_electrons_eV": 3.2, "least_unscreened_plasma_energy_over_polarisations_eV": 1.66, "polarisation_of_plasmon_and_onset": "across c", "lowest_plasmon_eV": 19.76, "interband_onset_eV": null, "reflectance_percent": {"450 nm": 48, "550 nm": 49, "633 nm": 51, "650 nm": 52}, "permittivity_at_633_nm": {"ε1": 5.5, "ε2": 21}, "interband_ε2": {"0.5 eV": 55, "0.75 eV": 42, "1 eV": 32, "1.25 eV": 26, "1.5 eV": 22, "2 eV": 20, "3 eV": 18, "5 eV": 14}, "colour_CIELAB": {"L*": 76, "a*": 0, "b*": 1, "C*": 1}, "sunlight_absorbed_by_an_opaque_piece_percent": 46, "daylight_through_a_10_nm_film_percent": 23, "width_of_hyperbolic_range_eV": 0.0, "absorption_of_a_small_sphere_in_water_um2_per_um3": {"400 to 700 nm": 11, "700 to 1350 nm": 4.9}, "mean_interband_ε2_from_800_to_2500_nm": 34}, "ground_state": {"method": "r²SCAN", "program": "dft", "energy_above_hull_meV_per_atom": 55, "magnetic_order": "ferromagnetic", "kind_of_order_is_decided_in_this_method": false}, "notes_on_the_results": {"notes": ["The free electrons' plasma energy is 3.20 eV (3.7 across c and 1.7 along c). The plasmon is given for light polarised across c, where the crystal conducts best. That polarisation's ε₁ first rises through zero at 1.01 eV, but with an ε₂ of 32 that is too damped to count as a plasmon. The lowest zero that is sharp, or has little loss, is the plasmon at 19.76 eV.", "For light polarised across c, the ε₂ of the transitions between bands is already over 1 at 0.3 eV, the lowest energy that is looked at, so no onset is given. A clear window, in which it stays under 1 just above the plasmon, is looked for only where the plasmon lies under 5 eV.", "At 633 nm, depending on the polarisation, it reflects 54% across c and 47% along c, a contrast of 7 points.", "The absorption of a small sphere of it in water has no strong, clear peak between 0.5 and 5 eV, but rises to 35 μm² per μm³ by 5 eV. The sphere's plasmon needs ε₁ near −3.5 and a small ε₂.", "From 5.00 eV to 5.74 eV, ε₁ is negative for one polarisation and positive for another, and that is the widest of several such stretches. But to count as hyperbolic it has to be larger in size than ε₂ in both, and no such range is 0.05 eV wide. Within that stretch it comes nearest at 5.36 eV, where ε is −1.6 + 13i across c and 1.7 + 14i along c.", "The remaining notes are on the crystal's structure and ground state.", "The magnetic order is undecided, since the lowest states are too close to rank with confidence."]}, "run_times": {"this_property": ["r²SCAN single point with independent-particle optics (8 atoms, 1,024 k-points, 101 bands, k·p interpolation between the k-points, spin-polarised): 54 s on 16 vCPUs (AMD EPYC)."]}}